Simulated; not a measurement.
{"formula": "YInV2O8", "space_group": "I-4m2", "property": "Bader charges", "method": {"name": "r²SCAN, with Bader's analysis of the density", "program": "our DFT code", "known_error": "In our tests on over 100 crystals, our DFT code's and VASP's mean charges of an element differed by 0.01 e in the median, and by about 0.3 e at most, in perchlorates, where our DFT code's match a calculation with all the electrons."}, "notes": ["A Bader charge is not an oxidation state: in a salt it's usually smaller, and in an alloy it also counts how the atoms share the space.", "Our own script averages the atoms' charges, and gives any maximum of the density on a bond between two like atoms of a non-metal or metalloid to those atoms.", "The remaining notes are on the crystal's structure and ground state.", "In our tests on thirteen oxides of pentavalent V, the gap in r²SCAN was from 13% narrower than the measured one to 30% wider, and more often wider."], "values": {"mean_charges_e": {"Y": 2.3, "In": 2.11, "V": 2.27, "O": -1.12}, "mean_basin_volumes_Å3": {"Y": 11.7, "In": 11.3, "V": 7.4, "O": 14.4}}, "structure": {"cell": {"a": 6.983, "c": 6.282}, "sites": [["Y", "2a", 0, 0, 0], ["In", "2c", 0, 0.5, 0.25], ["V", "2b", 0, 0, 0.5], ["V", "2d", 0, 0.5, 0.75], ["O", "8i", 0.1905, 0, 0.6718], ["O", "8i", 0.3134, 0, 0.0758]], "relaxed_in": "r²SCAN", "starting_structure": "a calculated one from the Alexandria database"}, "ground_state": {"method": "r²SCAN", "program": "our DFT code", "energy_above_hull_meV_per_atom": 46, "magnetic_order": "none"}, "run_times": {"this_property": ["Our DFT code, r²SCAN single point with Bader charges (12 atoms, 256 k-points): 18 s on 4 vCPUs (AMD EPYC)."]}}